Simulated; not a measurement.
{"formula": "Rb2BiNpTe4", "space_group": "P2/m", "property": "refractive index and optical absorption", "method": {"name": "r²SCAN+rVV10 by independent particles, moved to HSE06's gap, without excitons, local fields, phonons or spin–orbit coupling", "program": "dft", "known_error": "In our test on PbTe, whose gap spin–orbit coupling nearly closes, this method falsely made it a solar cell of 28% efficiency."}, "notes": ["In a magnet one shift for all transitions is crude, and those within an ion's own shell, which colour many such crystals, are missing. With Bi and Np, spin–orbit coupling could lower the edge by anything from almost nothing to about 1.2 eV, and no value from this spectrum is corrected for that. If p, d or f levels of Bi, Np and Te form a band edge, spin–orbit coupling mixes them, which can brighten a weak or forbidden transition, though not one that parity forbids, and can shrink the spread between polarisations. r²SCAN+rVV10 misplaces the f levels of Np, so the transitions from or to them are unreliable.", "Spin–orbit coupling, which is left out, splits a partly filled f shell, and may change the gap and this spectrum markedly.", "The onsets share the error of HSE06's gap. We have no test on such magnets, and in our tests on four magnetic dioxides of actinides HSE06 missed the measured gap by 0.3 eV on average.", "The remaining notes are on the crystal's structure and ground state.", "A partly filled 5f shell has several states in r²SCAN, and a calculation can end in one that is up to 0.1 eV per atom above the lowest, with another gap and another ranking of the magnetic orders.", "The ground state's moments on neptunium are the spins alone, without the orbital moments that spin–orbit coupling brings. The real moments on neptunium, and their order, may be quite different, or they may vanish.", "The ground state's two gaps alone don't show whether spin–orbit coupling has inverted the bands.", "With moments on an open 5f shell, the gap in r²SCAN+rVV10 was typically one to two thirds of HSE06's in our tests, both without spin–orbit coupling, which may narrow them.", "With spin–orbit coupling a gap in r²SCAN+rVV10 is usually too narrow, unless the bands are inverted, so it needn't be nearer the real one than the gap without.", "r²SCAN+rVV10 can choose the wrong magnetic order, or give one to a crystal that really has none."], "caution": "Some of these results are doubtful; see the notes after them.", "structure": {"cell": {"a": 7.955, "b": 4.586, "c": 8.864, "beta": 107.33}, "sites": [["Rb", "1a", 0, 0, 0], ["Rb", "1e", 0.5, 0.5, 0], ["Bi", "1f", 0, 0.5, 0.5], ["Np", "1g", 0.5, 0, 0.5], ["Te", "2m", 0.2346, 0, 0.7056], ["Te", "2n", 0.2639, 0.5, 0.2929]], "relaxed_in": "r²SCAN+rVV10", "starting_structure": "a calculated one from the Alexandria database"}, "values": {"refractive_index_at_long_wavelengths": 2.75, "electronic_permittivity": 7.55, "refractive_index_at_589_nm": 3.23, "refractive_index_at_589_nm_by_polarisation": {"nearly perpendicular to the ab plane": 2.9, "at 7° from a": 3.23, "along b": 3.53}, "birefringence_at_long_wavelengths": 0.274, "birefringence_at_589_nm": 0.627, "abbe_number": null, "onset_of_direct_absorption_at_1_per_μm_eV": 2.03, "onset_above_band_gap_eV": 0.37, "onset_of_direct_absorption_at_10_per_μm_eV": 2.88, "direct_absorption_at_589_nm_per_μm": 1.7, "efficiency_of_an_ideal_solar_cell_0.5_μm_thick_by_direct_absorption_percent": 17.7}, "ground_state": {"method": "r²SCAN+rVV10", "program": "dft", "energy_above_hull_meV_per_atom": 6, "magnetic_order": "antiferromagnetic"}, "notes_on_the_results": {"notes": ["Spin–orbit coupling takes much of r²SCAN+rVV10's gap, so this spectrum, which lacks it, may be far from the real one.", "Every transition is moved up by 0.66 eV, which makes the least direct gap 1.83 eV, as in HSE06. The band gap in HSE06 is 1.67 eV, and without phonons nothing is absorbed between the two.", "The transition across r²SCAN+rVV10's least direct gap is weak: its Kane energy 2|p|²/m is 0.03 eV, as a mean over polarisations. That is summed over the 2 transitions within about 0.03 eV of the lowest. The first transition at that point whose mean Kane energy is 1 eV or more lies 0.69 eV higher.", "Some polarisation reaches 1 per μm at 2.01 eV, and at 2.51 eV all of them do, a spread of 0.50 eV. The first polarisation lies at 49° from a and the last at 19° from c, 77° apart.", "Up to 9 eV, the mean ε₂, smoothed by 0.1 eV, has peaks of 15 at 3.7 eV and 5.9 at 7.0 eV.", "Light of 589 nm lies above the direct gap, so the index there is the real part of a complex one, which we haven't tested and which can change fast with the wavelength. The mean index rises by 0.2555 from 656 to 486 nm, for an Abbe number of 8.7, which doesn't count, since the crystal absorbs at or near those wavelengths.", "Sunlight (AM1.5G) offers 23.5 mA/cm² above the band gap of 1.67 eV, of which a film 500 nm thick on a mirror, with no reflection at its front, absorbs 14.2 by direct transitions. With only the radiative loss of a perfect absorber with that gap, a film's efficiency would be 17.7%."]}, "run_times": {"this_property": ["HSE06 single point with band energies, 2 runs (16 atoms, 18 k-points, bands at 6 k-points, spin-polarised): 9.5 to 10 min each on 32 vCPUs (AMD EPYC).", "PBEsol+U single point, 2 runs (16 atoms, 6 k-points, spin-polarised): 35 s to 8.9 min each on 4 vCPUs (Intel Xeon).", "PBEsol+U search for the lowest filling of the orbitals (16 atoms, 6 k-points, spin-polarised, light settings): 2.2 min on 4 vCPUs (AMD EPYC).", "r²SCAN+rVV10 single point with independent-particle optics, 2 runs (16 atoms, 64 k-points, spin-polarised): 2.8 min (1 k-point for the optics, 52 empty bands) and 2.0 h (128 empty bands, k·p interpolation between the k-points) on 16 vCPUs (Intel Xeon).", "Together these used 43 vCPU-hours."]}}